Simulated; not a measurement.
{"formula": "BaZn3V2O8(OH)2", "space_group": "R-3m", "property": "electronic permittivity and Born charges", "method": {"name": "HSE06 perturbation theory, with the ions held, on the structure from r²SCAN", "program": "dft", "known_error": "In our tests of HSE06 on 19 crystals without moments, the electronic permittivity was typically 2% from the measured one, and at worst 35% too low, but no tested crystal was molecular or hydrogen-bonded."}, "notes": ["The indices and the reflectance, at normal incidence, hold well below the gap and above the vibrations, and the polarisability is by Clausius and Mossotti's relation. A single permittivity is a mean over directions, and the single index and the reflectance follow from the mean electronic permittivity. The principal indices are listed lowest first, and the birefringence is their spread.", "Tensors have x along a and y in the plane of a and b, and a Born tensor is that of the atom at its site's listed position, with a row for each direction of the field. An element's sites are numbered in the structure's order.", "The structure's stability wasn't tested in HSE06.", "The remaining notes are on the crystal's structure and ground state.", "In our tests on thirteen oxides of pentavalent V, the gap in r²SCAN was from 13% narrower than the measured one to 30% wider, and more often wider."], "values": {"electronic_permittivity": 3.58, "refractive_index": 1.89, "principal_refractive_indices": [1.884, 1.884, 1.907], "birefringence": 0.023, "reflectance_below_the_gap": 0.095, "electronic_polarisability_Å3_per_formula_unit": 23.5, "electronic_permittivity_tensor": [[3.55, 0, 0], [0, 3.55, 0], [0, 0, 3.64]], "born_charges_e": [{"site": "Ba", "mean": 2.8, "tensor": [[2.81, 0, 0], [0, 2.81, 0], [0, 0, 2.76]]}, {"site": "Zn", "mean": 2.53, "tensor": [[3.15, 0, 0], [0, 2.01, 0.43], [0, -0.13, 2.43]]}, {"site": "V", "mean": 3.73, "tensor": [[3.76, 0, 0], [0, 3.76, 0], [0, 0, 3.68]]}, {"site": "O1", "mean": -1.83, "tensor": [[-1.56, 0, 0], [0, -1.56, 0], [0, 0, -2.36]]}, {"site": "O2", "mean": -1.78, "tensor": [[-0.83, 0, 0], [0, -0.83, 0], [0, 0, -3.68]]}, {"site": "O3", "mean": -2.06, "tensor": [[-2.87, 0.97, 0.69], [0.97, -1.75, -0.4], [0.64, -0.37, -1.57]]}, {"site": "H", "mean": 0.88, "tensor": [[0.28, 0, 0], [0, 0.28, 0], [0, 0, 2.07]]}]}, "structure": {"cell": {"a": 5.941, "c": 20.941}, "sites": [["Ba", "3a", 0, 0, 0], ["Zn", "9d", 0.5, 0, 0.5], ["V", "6c", 0, 0, 0.4121], ["O", "6c", 0, 0, 0.2102], ["O", "6c", 0, 0, 0.3326], ["O", "18h", 0.1607, 0.8393, 0.562], ["H", "6c", 0, 0, 0.2577]], "relaxed_in": "r²SCAN", "starting_structure": "a measured one from the Crystallography Open Database"}, "ground_state": {"method": "r²SCAN", "program": "dft", "energy_above_hull_meV_per_atom": 0, "magnetic_order": "none"}, "run_times": {"this_property": ["HSE06 single point (18 atoms, 16 k-points): 5 s on 16 vCPUs (AMD EPYC).", "HSE06 DFPT permittivity and Born charges with their ground state (18 atoms, 16 k-points, further k-points of its own for the field's response): 22 s on 16 vCPUs (AMD EPYC).", "Together these used 7.2 vCPU-minutes."]}}